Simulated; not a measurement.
{"formula": "ThSiO4", "space_group": "P2_1/c", "property": "effective masses", "method": {"name": "r²SCAN without spin–orbit coupling or phonons, as the bare bands' conductivity masses, averaged over each edge's carriers at 300 K", "program": "The DFT code and BoltzTraP2 26.3.1"}, "notes": ["A carrier's mass is the harmonic mean over directions.", "The distance to the next band is the least at one k-point, among the states within 0.1 eV of the edge.", "In reality an actinide's 5f bands are much changed by spin–orbit coupling and by correlation, which are left out, so the figures for any edge that is made of them are only a rough guide.", "Coordinates of k are in the reciprocal axes of the conventional cell.", "The remaining notes are on the crystal's structure and ground state.", "A real form can lie above another if it is made at high pressure or temperature. DFT can also misrank two forms, as r²SCAN puts rutile above anatase, and hcp Co above bcc.", "The gap in r²SCAN is typically 20 to 30% too narrow, by our tests."], "caution": "Some of these results are doubtful; see the notes after them.", "values": {"electron_mass_mₑ": 7.9, "electron_masses_by_direction_mₑ": {"at 11° from c": 6.7, "at 11° from the normal to the bc plane": 7.4, "along b": 10}, "electron_density_of_states_mass_mₑ": 10, "effective_density_of_conduction_states_at_300_K_per_cm3": 8.4e+20, "conduction_bottom_at": "near k = (0.35, 0, −0.44)", "distance_to_the_next_conduction_band_eV": 0.0, "hole_mass_mₑ": 2.4, "hole_masses_by_direction_mₑ": {"along b": 1.1, "at 17° from the normal to the bc plane": 5.1, "at 17° from c": 5.9}, "hole_density_of_states_mass_mₑ": 3.0, "effective_density_of_valence_states_at_300_K_per_cm3": 1.3e+20, "valence_top_at": "zone-boundary point k = (0.5, 0, 0)", "distance_to_the_next_valence_band_eV": 0.14}, "structure": {"cell": {"a": 6.511, "b": 6.983, "c": 8.101, "beta": 125.88}, "sites": [["Th", "4e", 0.1853, 0.1541, 0.2834], ["Si", "4e", 0.3097, 0.6622, 0.1978], ["O", "4e", 0.1076, 0.6611, 0.6118], ["O", "4e", 0.1767, 0.002, 0.7485], ["O", "4e", 0.3455, 0.6052, 0.0212], ["O", "4e", 0.3991, 0.2138, 0.12]], "relaxed_in": "r²SCAN", "starting_structure": "a measured one from the Crystallography Open Database"}, "ground_state": {"method": "r²SCAN", "program": "dft", "energy_above_hull_meV_per_atom": 13, "magnetic_order": "none"}, "notes_on_the_results": {"notes": ["HSE06 puts the conduction bottom at Γ, so the electrons' masses may differ from these.", "The remaining notes are on the crystal's structure and ground state.", "The crystal lies 13 meV per atom above another structure of this formula, a measured one (COD 9007624) in space group I4_1/amd."], "on_the_method": {"known_error": "We have no test on bands as narrow as its electrons', whose masses depend strongly on the functional, and whose real carriers often hop as small polarons."}}, "run_times": {"this_property": ["r²SCAN single point with band energies, 5 runs (24 atoms, 36 k-points): from 11 s (bands at 62 k-points) to 39 s (bands at 320 k-points) on 16 vCPUs (AMD EPYC), summing to 2.1 min.", "r²SCAN single point with band energies (24 atoms, 36 k-points, bands at 1 k-point): 13 s on 4 vCPUs (AMD EPYC).", "BoltzTraP2, band interpolation and Boltzmann transport (24 atoms, 20 bands, 580 irreducible k-points): 12 s on 4 vCPUs (AMD EPYC).", "Together these used 35 vCPU-minutes."]}}